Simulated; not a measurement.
{"formula": "Sr2Mn(OH)6", "space_group": "P2_1/c", "property": "effective masses", "method": {"name": "r²SCAN+U without spin–orbit coupling or phonons, as the bare bands' conductivity masses, averaged over each edge's carriers at 300 K", "program": "The DFT code and BoltzTraP2 26.3.1"}, "notes": ["A carrier's mass is the harmonic mean over directions.", "The distance to the next band is the least at one k-point, among the states within 0.1 eV of the edge.", "The moments are held in their order, which a real crystal may have lost at 300 K. Another order, even of nearly the same energy, can halve or double a heavy mass.", "Values are capped at 50 mₑ. A heavier mass is only rough, and the interpolation's noise can make it far too light.", "These masses can depend strongly on the U, and with the same U two codes differed by a quarter in one of our tests. Real carriers in such a crystal may hop as small polarons, which are left out.", "Coordinates of k are in the reciprocal axes of the conventional cell.", "The remaining notes are on the crystal's structure and ground state.", "In our tests on oxides of divalent Mn or Ni, the gap in r²SCAN with a U was mostly too narrow, by up to 1.8 eV.", "r²SCAN+U can choose the wrong magnetic order, or give one to a crystal that really has none."], "caution": "Some of these results are doubtful; see the notes after them.", "structure": {"cell": {"a": 5.802, "b": 6.238, "c": 9.996, "beta": 125}, "sites": [["Sr", "4e", 0.2799, 0.0744, 0.747], ["Mn", "2a", 0, 0, 0], ["O", "4e", 0.1428, 0.0354, 0.2546], ["O", "4e", 0.229, 0.711, 0.0532], ["O", "4e", 0.3812, 0.2081, 0.0577], ["H", "4e", 0.2947, 0.5673, 0.8146], ["H", "4e", 0.309, 0.6996, 0.9914], ["H", "4e", 0.287, 0.1856, 0.4713]], "relaxed_in": "r²SCAN+U (U = 1.7 eV on Mn)", "starting_structure": "a measured one from the Crystallography Open Database"}, "values": {"electron_mass_mₑ": 0.44, "electron_masses_by_direction_mₑ": {"at 6° from a": 0.43, "across that direction": 0.44}, "electron_density_of_states_mass_mₑ": 0.43, "effective_density_of_conduction_states_at_300_K_per_cm3": 7.2e+18, "conduction_bottom_at": "Γ", "distance_to_the_next_conduction_band_of_its_spin_eV": 1.6, "hole_mass_mₑ": 23, "hole_masses_by_direction_mₑ": {"along b": 11, "along a": 45, "normal to the ab plane": "over 50"}, "hole_density_of_states_mass_mₑ": 12, "effective_density_of_valence_states_at_300_K_per_cm3": 1e+21, "valence_top_at": "zone-boundary point k = (0, 0, 0.5)", "distance_to_the_next_valence_band_of_its_spin_eV": 0.56}, "ground_state": {"method": "r²SCAN+U", "program": "dft", "energy_above_hull_meV_per_atom": 0, "magnetic_order": "antiferromagnetic"}, "notes_on_the_results": {"notes": ["Holes, whose edge lies at the zone-boundary point k = (0, 0, 0.5): 11.1 mₑ along b, 45.4 along a and 64 normal to the ab plane, with a harmonic mean of 23.4. Their density-of-states mass, with all bands and valleys, is 11.9 mₑ. At the edge's own wavevector, the next band of its spin lies 0.64 eV lower. Among the states within 0.1 eV of the edge, that vertical distance falls to about 0.56 eV."], "on_the_method": {"known_error": "We have no test on magnets or on bands as narrow as its holes', whose masses depend strongly on the functional and the U, and whose real carriers often hop as small polarons."}}, "run_times": {"this_property": ["r²SCAN+U single point with band energies, 5 runs (30 atoms, 140 k-points, spin-polarised): from 50 s (bands at 177 k-points) to 74 s (bands at 261 k-points) on 16 vCPUs (AMD EPYC), summing to 5.1 min.", "BoltzTraP2, band interpolation and Boltzmann transport (30 atoms, 4 bands, 499 irreducible k-points): 8 s on 4 vCPUs (Intel Xeon).", "Together these used 82 vCPU-minutes."]}}